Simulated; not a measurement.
{"formula": "TlZnSbF6", "space_group": "P3", "property": "relaxed structure and formation energy", "method": {"name": "r²SCAN", "program": "our DFT code", "known_error": "On oxides and halides in our tests, it missed measured formation enthalpies by 0.07 eV per atom and volumes by 1% on average. Its competing phases and elements may have used any of our builds. Put on one zero, their energies agreed within 0.13 meV per atom in nine of ten, but about one magnetic run in fifty ended in another state."}, "notes": ["A learned potential took the relaxation's first steps, and DFT finished it. No distortion of lower symmetry was looked for, except any that an order of spins or orbitals brings, so the crystal may be unstable against one.", "The values with spin–orbit coupling rest on a further run, with no atom moved. All the others leave it out. In our tests on six compounds, our DFT code and VASP differed by 0.01 eV per atom on average in the coupling's effect on the formation energy.", "The hull is built from a list of measured and predicted phases of these elements, in the same method. Most of those were relaxed by a learned potential and then loosely by DFT, which in a few left the potential's cell as it was.", "Without spin–orbit coupling, which lowers free atoms of Tl, Pb, Bi and Po, the cohesive energy is too high.", "A label such as F1 counts that element's sites, in the structure's order.", "Our list of phases has no other structure of this formula, so none was compared.", "Without spin–orbit coupling, the gap in r²SCAN of a halide of Tl or Pb is typically about 10% too narrow.", "With spin–orbit coupling a gap in r²SCAN is usually too narrow, so it needn't be nearer the real one than the gap without."], "values": {"formation_energy_eV_per_atom": -2.341, "energy_above_hull_meV_per_atom": 81, "cohesive_energy_eV_per_atom": 3.61, "band_gap_eV": 4.55, "gap_is_direct": false, "least_direct_gap_eV": 4.71, "density_g_per_cm3": 5.41, "volume_Å3_per_atom": 17.23, "magnetic_order": "none", "formation_energy_with_spin_orbit_eV_per_atom": -2.313, "band_gap_with_spin_orbit_eV": 4.38, "least_direct_gap_with_spin_orbit_eV": 4.54, "dimensions_of_bonding": 3, "is_polar": true, "nearest_neighbours_Å": {"Zn–F": 1.97, "Sb–F": 2.05, "Tl–F": 2.65}, "neighbours": {"Tl": "6 F (3 at 2.65 and 3 at 2.90 Å) [TlF₆ octahedron, angles 72 to 98°]", "Zn": "6 F (3 at 1.97 and 3 at 2.13 Å) [ZnF₆ octahedron, angles 76 to 99°]", "Sb": "6 F (3 at 2.05 and 3 at 2.37 Å)", "F1": "1 Zn at 1.97 Å, 1 Sb at 2.37 Å (Zn–F–Sb 100°) and 1 Tl at 2.65 Å", "F2": "1 Sb at 2.05 Å, 1 Zn at 2.13 Å (Sb–F–Zn 105°) and 1 Tl at 2.90 Å"}, "shortest_distances_of_other_pairs_Å": {"Zn–Sb": 3.33}, "lowest_mixture_of_other_formulas": [{"formula": "TlSb2F7", "space_group": "P2_1/c", "share_of_atoms": 0.556, "formation_energy_eV_per_atom": -2.408, "structure_is_by_analogy": true}, {"formula": "TlZnF3", "space_group": "Pm-3m", "share_of_atoms": 0.278, "formation_energy_eV_per_atom": -2.348, "structure_is_from": "the Materials Project"}, {"formula": "ZnF2", "space_group": "P4_2/mnm", "share_of_atoms": 0.167, "formation_energy_eV_per_atom": -2.591, "structure_is_from": "the Materials Project"}], "energy_above_that_mixture_meV_per_atom": 81}, "structure": {"cell": {"a": 5.746, "c": 5.424}, "sites": [["Tl", "1a", 0, 0, 0], ["Zn", "1b", "1/3", "2/3", 0.4671], ["Sb", "1c", "2/3", "1/3", 0.5164], ["F", "3d", 0.065, 0.3407, 0.6408], ["F", "3d", 0.4492, 0.4198, 0.2697]], "relaxed_in": "r²SCAN", "before_relaxation": {"source": "a calculated one from the Alexandria database", "space_group": "P3", "cell": {"a": 5.843, "c": 5.601}, "sites": [["Tl", "1a", 0, 0, 0], ["Zn", "1b", "1/3", "2/3", 0.4794], ["Sb", "1c", "2/3", "1/3", 0.5163], ["F", "3d", 0.0514, 0.3514, 0.6596], ["F", "3d", 0.4366, 0.4149, 0.2793]]}}, "notes_on_the_results": {"notes": ["Through its 6 F, Tl shares corners with 6 Zn and 6 Sb. Through its 6 F, Zn shares edges with 3 Sb, and corners with 6 Tl. Through its 6 F, Sb shares edges with 3 Zn, and corners with 6 Tl.", "The formation energy is relative to hcp Tl, hcp Zn, rhombohedral Sb and F₂ molecules.", "No moments survive from a start with parallel spins.", "The band gap is indirect, from Γ to a point near k = (0.33, 0.33, 0.01). The least direct gap lies at a point near k = (0.33, 0.33, 0.01). Here k is in the reciprocal axes of the conventional cell."]}, "run_times": {"relaxation_and_ground_state": ["The learned potential PET-MAD, first guess at the structure, which DFT may not use (9 atoms): 13 s on 4 vCPUs (AMD EPYC).", "Our DFT code, r²SCAN single point, 2 runs (9 atoms): 7 s (4×4×4 k-mesh) and 16 s (80 k-points, spin-polarised) on 4 vCPUs (Intel Xeon).", "Our DFT code, r²SCAN relaxation (9 atoms, 80 k-points, 10 steps): 25 s on 4 vCPUs (Intel Xeon).", "Our DFT code, r²SCAN relaxation (9 atoms, 300 k-points, 2 steps): 14 s on 16 vCPUs (Intel Xeon).", "Our DFT code, r²SCAN single point with band energies, 3 runs (9 atoms, 80 k-points): from 12 s (bands at 42 k-points) to 22 s (bands at 92 k-points) on 4 vCPUs (Intel Xeon), summing to 48 s.", "Our DFT code, r²SCAN+SOC single point with band energies, 2 runs (9 atoms, 4×4×4 k-mesh): 6 s (with a search for the band edges over many further k-points) and 8 s (bands at 12 k-points) on 16 vCPUs (Intel Xeon).", "Together these used 15 vCPU-minutes."]}}